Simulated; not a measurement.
{"formula": "RuPd3In4", "space_group": "P4/mmm", "property": "electric field gradients and quadrupole couplings", "method": {"name": "r²SCAN", "program": "our DFT code", "known_error": "In our tests on 74 crystals, 83 quadrupole couplings of various elements lay typically 10% from the measured ones, and within 25% four times in five, though small ones can be far off."}, "notes": ["The gradients are for atoms at rest. Vzz is the tensor's principal value of largest size. A coupling is the size of eQVzz/h, for the isotope's tabulated quadrupole moment Q (Stone, IAEA, INDC(NDS)-0833, 2021). A site's number counts its element's sites in the structure's order.", "Spin–orbit coupling is left out, which can move the gradients at and beside In. In our tests it moved some heavy elements' by next to nothing, and Bi's in Bi₂Se₃ by over half."], "caution": "Some of these results are doubtful; see the notes after them.", "structure": {"cell": {"a": 3.238, "c": 13.088}, "sites": [["Ru", "1a", 0, 0, 0], ["Pd", "1b", 0, 0, 0.5], ["Pd", "2g", 0, 0, 0.2461], ["In", "2h", 0.5, 0.5, 0.119], ["In", "2h", 0.5, 0.5, 0.3738]], "relaxed_in": "r²SCAN", "starting_structure": "a calculated one from the Alexandria database"}, "values": {"sites": {"Ru": {"Vzz_1e21_V_per_m2": 2.08, "asymmetry": 0.0, "isotope": "101Ru", "quadrupole_coupling_size_MHz": 23.2, "highest_NQR_line_MHz": 6.95}, "Pd1": {"Vzz_1e21_V_per_m2": 1.09, "asymmetry": 0.0, "isotope": "105Pd", "quadrupole_coupling_size_MHz": 17.3, "highest_NQR_line_MHz": 5.2}, "Pd2": {"Vzz_1e21_V_per_m2": -2.11, "asymmetry": 0.0, "isotope": "105Pd", "quadrupole_coupling_size_MHz": 33.7, "highest_NQR_line_MHz": 10.1}, "In1": {"Vzz_1e21_V_per_m2": 2.8, "asymmetry": 0.0, "Vzz_axis": "along c", "isotope": "115In", "quadrupole_coupling_size_MHz": 52.3, "highest_NQR_line_MHz": 8.72}, "In2": {"Vzz_1e21_V_per_m2": -1.26, "asymmetry": 0.0, "Vzz_axis": "along c", "isotope": "115In", "quadrupole_coupling_size_MHz": 23.6, "highest_NQR_line_MHz": 3.93}}}, "ground_state": {"method": "r²SCAN", "program": "our DFT code", "energy_above_hull_meV_per_atom": 52, "magnetic_order": "none"}, "notes_on_the_results": {"notes": ["By Löwdin's projections, In1's p orbital along the axis of Vzz holds 0.69 electrons, and the two across it 0.71 each on average; In2's p orbital along the axis of Vzz holds 0.73 electrons, and the two across it 0.71 each on average. These counts move charge from anions to cations, so they compare only between sites with like neighbours, and to about 0.03 electron. In our tests an imbalance of under 0.2 electron followed the gradient poorly.", "The gradient at Pd1 and Pd2 is what is left of large parts that cancel. In our repeats of gradients over 0.3 × 10²¹ V/m² that passed our other checks, our DFT code's and VASP's sizes differed by over a quarter at 3 of 36 sites of Pd and 12 of 55 of Pt.", "At Ru, Pd1 and Pd2, a coarser mesh of k-points may change the gradient by up to a quarter, or by 0.04 × 10²¹ V/m² where it is small."]}, "run_times": {"this_property": ["Our DFT code, r²SCAN single point with electric field gradients (8 atoms, 2,888 k-points): 17 s on 16 vCPUs (AMD EPYC).", "Our DFT code, r²SCAN single point with electric field gradients (8 atoms, 1,350 k-points): 24 s on 4 vCPUs (AMD EPYC).", "Our DFT code, r²SCAN single point (8 atoms, 676 k-points): 12 s on 4 vCPUs (AMD EPYC).", "Together these used 6.9 vCPU-minutes."]}}